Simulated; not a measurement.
{"formula": "Sc2NbRu5B2", "space_group": "P4/mbm", "property": "relaxed structure and formation energy", "method": {"name": "r²SCAN", "program": "dft", "known_error": "On alloys and other crystals with few anions or none in our tests, it missed measured formation enthalpies by 0.05 eV per atom and volumes by 1.5% on average. Its competing phases and elements may have used any of our builds. Put on one zero, their energies agreed within 0.13 meV per atom in nine of ten, but about one magnetic run in fifty ended in another state."}, "notes": ["A learned potential took the relaxation's first steps, and DFT finished it. No distortion of lower symmetry was looked for, except any that an order of spins or orbitals brings, so the crystal may be unstable against one.", "The hull is built from a list of measured and predicted phases of these elements, in the same method. Most of those were relaxed by a learned potential and then loosely by DFT, which in a few left the potential's cell as it was.", "In our tests the cohesive energies of 22 transition metals missed by 0.4 eV per atom on average, and a compound carries its elements' errors in proportion.", "The states at the Fermi level are averaged over about 0.1 eV.", "A label such as Ru1 counts that element's sites, in the structure's order.", "Our list of phases has no other structure of this formula, so none was compared."], "structure": {"cell": {"a": 9.425, "c": 3.054}, "sites": [["Sc", "4g", 0.1738, 0.6738, 0], ["Nb", "2a", 0, 0, 0], ["Ru", "2c", 0, 0.5, 0.5], ["Ru", "8j", 0.0728, 0.2167, 0.5], ["B", "4g", 0.3787, 0.8787, 0]], "relaxed_in": "r²SCAN", "before_relaxation": {"source": "a calculated one from the Alexandria database", "space_group": "P4/mbm", "cell": {"a": 9.499, "c": 3.074}, "sites": [["Sc", "4g", 0.1743, 0.6743, 0], ["Nb", "2a", 0, 0, 0], ["Ru", "2c", 0, 0.5, 0.5], ["Ru", "8j", 0.0725, 0.2174, 0.5], ["B", "4g", 0.3787, 0.8787, 0]]}}, "values": {"formation_energy_eV_per_atom": -0.607, "energy_above_hull_meV_per_atom": 10, "cohesive_energy_eV_per_atom": 6.44, "band_gap_eV": 0.0, "states_at_fermi_level_per_eV_per_atom": 0.61, "unenhanced_sommerfeld_coefficient_mJ_per_K2_per_mol_of_atoms": 1.44, "density_g_per_cm3": 8.69, "volume_Å3_per_atom": 13.57, "magnetic_order": "none", "dimensions_of_bonding": 3, "is_polar": false, "nearest_neighbours_Å": {"Ru–B": 2.21, "Nb–Ru": 2.64, "Sc–B": 2.73}, "neighbours": {"Sc": "3 B (1 at 2.73 and 2 at 2.83 Å), 10 Ru (2 at 2.78, 4 at 2.86 and 4 at 2.97 Å), 2 Sc at 3.05 Å and 2 Nb at 3.48 Å", "Nb": "8 Ru at 2.64 Å, 2 Nb at 3.05 Å and 4 Sc at 3.48 Å", "Ru1": "4 B at 2.22 Å, 6 Ru (4 at 2.76 and 2 at 3.05 Å) and 4 Sc at 2.78 Å", "Ru2": "2 B at 2.21 Å (88° apart), 2 Nb at 2.64 Å, 6 Ru (1 at 2.76, 1 at 2.81 and 4 at 3.05 Å) and 4 Sc (2 at 2.86 and 2 at 2.97 Å)", "B": "6 Ru (4 at 2.21 and 2 at 2.22 Å) and 3 Sc (1 at 2.73 and 2 at 2.83 Å)"}, "lowest_mixture_of_other_formulas": [{"formula": "Sc2Ru5B4", "space_group": "Pbam", "share_of_atoms": 0.412, "formation_energy_eV_per_atom": -0.683, "structure_is_from": "the Materials Project"}, {"formula": "Sc2NbRu3", "space_group": "Cmmm", "share_of_atoms": 0.3, "formation_energy_eV_per_atom": -0.63, "structure_is_by_analogy": true}, {"formula": "ScNb2Ru5B2", "space_group": "Cmmm", "share_of_atoms": 0.25, "formation_energy_eV_per_atom": -0.586, "structure_is_from": "the Materials Project"}, {"formula": "Ru", "share_of_atoms": 0.037}], "energy_above_that_mixture_meV_per_atom": 10}, "notes_on_the_results": {"notes": ["The formation energy is relative to hcp Sc (ferromagnetic in r²SCAN, unlike the real metal; the moments lower that metal by about 40 meV per Sc atom), bcc Nb, hcp Ru and α-rhombohedral B.", "No lower state came from starting with parallel or opposed spins."]}, "run_times": {"relaxation_and_ground_state": ["The learned potential PET-MAD, first guess at the structure, which DFT may not use (20 atoms): 12 s on 4 vCPUs (AMD EPYC).", "r²SCAN single point, 6 runs (20 atoms): from 16 s (112 k-points, light settings) to 34 s (112 k-points, spin-polarised, light settings) on 4 vCPUs (AMD EPYC), summing to 2.4 min.", "r²SCAN single point, 6 runs: from 10 s (20 atoms, 112 k-points, spin-polarised, light settings) to 30 s (40 atoms, 72 k-points, spin-polarised, light settings) on 16 vCPUs (AMD EPYC), summing to 94 s.", "r²SCAN relaxation (20 atoms, 144 k-points, 5 steps): 11 s on 16 vCPUs (AMD EPYC).", "r²SCAN single point with band energies (20 atoms, 162 k-points, bands at 114 k-points): 23 s on 16 vCPUs (AMD EPYC).", "Together these used 44 vCPU-minutes."]}}